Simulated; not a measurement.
{"formula": "SrLaAgSi3", "space_group": "Fmmm", "property": "relaxed structure and formation energy", "method": {"name": "r²SCAN", "program": "dft", "known_error": "On alloys and other crystals with few anions or none in our tests, it missed measured formation enthalpies by 0.05 eV per atom and volumes by 1.5% on average. Its competing phases and elements may have used any of our builds. Put on one zero, their energies agreed within 0.13 meV per atom in nine of ten, but about one magnetic run in fifty ended in another state."}, "notes": ["A learned potential took the relaxation's first steps, and DFT finished it. No distortion of lower symmetry was looked for, except any that an order of spins or orbitals brings, so the crystal may be unstable against one.", "The hull is built from a list of measured and predicted phases of these elements, in the same method. Most of those were relaxed by a learned potential and then loosely by DFT, which in a few left the potential's cell as it was.", "In our tests the cohesive energies of 22 transition metals missed by 0.4 eV per atom on average, and a compound carries its elements' errors in proportion.", "The states at the Fermi level are averaged over about 0.1 eV.", "A label such as Si1 counts that element's sites, in the structure's order."], "structure": {"cell": {"a": 8.47, "b": 9.084, "c": 14.496}, "sites": [["Sr", "8h", 0, 0.2473, 0], ["La", "8f", 0.25, 0.25, 0.25], ["Ag", "8i", 0, 0, 0.3358], ["Si", "8i", 0, 0, 0.1651], ["Si", "16n", 0.2432, 0, 0.0829]], "relaxed_in": "r²SCAN", "before_relaxation": {"source": "a calculated one from the Open Quantum Materials Database", "space_group": "Fmmm", "cell": {"a": 8.483, "b": 9.016, "c": 14.539}, "sites": [["Sr", "8h", 0, 0.2472, 0], ["La", "8f", 0.25, 0.25, 0.25], ["Ag", "8i", 0, 0, 0.3355], ["Si", "8i", 0, 0, 0.1646], ["Si", "16n", 0.2429, 0, 0.0828]]}}, "values": {"formation_energy_eV_per_atom": -0.598, "energy_above_hull_meV_per_atom": 39, "cohesive_energy_eV_per_atom": 4.36, "band_gap_eV": 0.0, "states_at_fermi_level_per_eV_per_atom": 0.46, "unenhanced_sommerfeld_coefficient_mJ_per_K2_per_mol_of_atoms": 1.09, "density_g_per_cm3": 4.99, "volume_Å3_per_atom": 23.24, "magnetic_order": "none", "dimensions_of_bonding": 3, "is_polar": false, "nearest_neighbours_Å": {"Si–Si": 2.38, "Ag–Si": 2.47, "Sr–Si": 3.28, "La–Si": 3.32}, "neighbours": {"Sr": "10 Si (6 at 3.28 and 4 at 3.38 Å) and 2 Ag at 3.31 Å", "La": "8 Si (4 at 3.32 and 4 at 3.34 Å) and 4 Ag at 3.35 Å", "Ag": "3 Si (2 at 2.47 and 1 at 2.48 Å), 2 Sr at 3.31 Å and 4 La at 3.35 Å", "Si1": "2 Si at 2.38 Å, 1 Ag at 2.48 Å, 2 Sr at 3.28 Å and 4 La at 3.34 Å", "Si2": "2 Si at 2.38 and 2.40 Å, 1 Ag at 2.47 Å, 4 Sr (2 at 3.28 and 2 at 3.38 Å) and 2 La at 3.32 Å"}, "lowest_mixture_of_other_formulas": [{"formula": "La2AgSi3", "space_group": "Fmmm", "share_of_atoms": 0.5, "formation_energy_eV_per_atom": -0.743, "structure_is_from": "OQMD"}, {"formula": "Sr2AgSi3", "space_group": "Fmmm", "share_of_atoms": 0.5, "formation_energy_eV_per_atom": -0.532, "structure_is_by_analogy": true}], "energy_above_that_mixture_meV_per_atom": 39}, "notes_on_the_results": {"notes": ["The formation energy is relative to fcc Sr (ferromagnetic in r²SCAN, unlike the real metal; the moments lower that metal by about 8 meV per Sr atom), double hcp La, fcc Ag and diamond Si.", "Another structure of this formula, one from OQMD in space group Fmmm too but with its atoms arranged differently, lies 39 meV per atom below the crystal. That structure has a formation energy of −0.637 eV per atom and 23.1 Å³ per atom, and is listed with 12 atoms in its primitive cell. On its own mesh of k-points, that structure's gap is zero in r²SCAN.", "No lower state came from starting with parallel or opposed spins."]}, "run_times": {"relaxation_and_ground_state": ["The learned potential PET-MAD, first guess at the structure, which DFT may not use (12 atoms): 11 s on 4 vCPUs (AMD EPYC).", "r²SCAN single point, 6 runs (12 atoms): from 16 s to 49 s (both of those: 128 k-points, spin-polarised, light settings) on 4 vCPUs (Intel Xeon), summing to 3.1 min.", "r²SCAN single point, 5 runs: from 12 s to 20 s (both of those: 24 atoms, 64 k-points, spin-polarised, light settings) on 16 vCPUs, summing to 80 s.", "r²SCAN relaxation (12 atoms, 147 k-points, 5 steps): 13 s on 16 vCPUs (Intel Xeon).", "r²SCAN single point with band energies (12 atoms, 189 k-points, bands at 136 k-points): 18 s on 16 vCPUs (Intel Xeon).", "Together these used 43 vCPU-minutes."]}}